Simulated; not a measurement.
{"formula": "Mg2TiIr5Si2", "space_group": "P4/mbm", "property": "optical response and colour of a metal", "method": {"name": "r²SCAN", "program": "dft", "known_error": "In our tests on 21 metals, its reflectance near 633 nm missed the measured one by 4 percentage points in the median, but by 19 to 28 in copper, TiN and AuAl₂, and in an earlier test by 38 in VN."}, "notes": ["The spectrum is that of independent particles, without local fields or spin–orbit coupling. The free electrons' damping isn't calculated, but taken as 0.1 eV. The transitions between bands are smeared by 0.1 eV, and their lifetimes, which would smooth peaks and dips, are left out.", "A reflectance is a flat surface's at normal incidence, and the colour is that of its mirror reflection in daylight. They and ε are means over polarisations. The film is free-standing and has that mean ε, and the sunlight is AM1.5G. The sphere is far smaller than the wavelength, and a value for a range is a mean over photon energy.", "The lowest plasmon is taken as the first energy at which ε₁ rises through zero with an ε₂ under 2, or under 5 if that zero is sharp. The strongest peak of energy loss can lie far higher. Over 8 eV ε₁ often grazes zero, so the plasmon can be many eV wide, and another zero could have counted. Its energy hasn't been tested against measurement."], "caution": "Some of these results are doubtful; see the notes after them.", "structure": {"cell": {"a": 9.441, "c": 3.353}, "sites": [["Mg", "4g", 0.172, 0.672, 0], ["Ti", "2a", 0, 0, 0], ["Ir", "2c", 0, 0.5, 0.5], ["Ir", "8j", 0.0721, 0.2051, 0.5], ["Si", "4g", 0.3719, 0.8719, 0]], "relaxed_in": "r²SCAN", "starting_structure": "a calculated one from the Alexandria database"}, "values": {"unscreened_plasma_energy_of_free_electrons_eV": 4.13, "least_unscreened_plasma_energy_over_polarisations_eV": 1.78, "polarisation_of_plasmon_and_onset": "along c", "lowest_plasmon_eV": 20.98, "interband_onset_eV": null, "reflectance_percent": {"450 nm": 50, "550 nm": 52, "633 nm": 51, "650 nm": 52}, "permittivity_at_633_nm": {"ε1": 8.2, "ε2": 19}, "interband_ε2": {"0.5 eV": 72, "0.75 eV": 35, "1 eV": 21, "1.25 eV": 17, "1.5 eV": 16, "2 eV": 19, "3 eV": 18, "5 eV": 8.6}, "colour_CIELAB": {"L*": 77, "a*": -2, "b*": 2, "C*": 3}, "sunlight_absorbed_by_an_opaque_piece_percent": 43, "daylight_through_a_10_nm_film_percent": 23, "width_of_hyperbolic_range_eV": 0.0, "absorption_of_a_small_sphere_in_water_um2_per_um3": {"400 to 700 nm": 13, "700 to 1350 nm": 3.6}, "mean_interband_ε2_from_800_to_2500_nm": 28}, "ground_state": {"method": "r²SCAN", "program": "dft", "energy_above_hull_meV_per_atom": 92, "magnetic_order": "none"}, "notes_on_the_results": {"notes": ["The free electrons' plasma energy is 4.13 eV (1.8 across c and 6.7 along c). The plasmon is given for light polarised along c, where the crystal conducts best. That polarisation's ε₁ first rises through zero at 6.71 eV, but with an ε₂ of 5.0 that is too damped to count as a plasmon. The lowest zero that is sharp, or has little loss, is the plasmon at 20.98 eV.", "Up to 8 eV, the mean ε₂ of the transitions between bands has a local peak of 20 at 2.3 eV. For light polarised along c, the ε₂ of the transitions between bands is already over 1 at 0.3 eV, the lowest energy that is looked at, so no onset is given. A clear window, in which it stays under 1 just above the plasmon, is looked for only where the plasmon lies under 5 eV.", "At 633 nm, by axis, ε is 14 + 22i across c and −3.8 + 13i along c. Depending on the polarisation, it reflects 50% across c and 53% along c, a contrast of 3 points.", "The absorption of a small sphere of it in water has no strong, clear peak between 0.5 and 5 eV, but rises to 57 μm² per μm³ by 5 eV. The sphere's plasmon needs ε₁ near −3.5 and a small ε₂.", "From 0.63 eV to 3.28 eV, ε₁ is negative for one polarisation and positive for another, and that is the widest of several such stretches. But to count as hyperbolic it has to be larger in size than ε₂ in both, and no such range is 0.05 eV wide. Within that stretch it comes nearest at 1.20 eV, where ε is 16 + 17i across c and −48 + 20i along c.", "Its free electrons move almost only along one direction. Such a metal often opens a gap by a Peierls distortion, which needs a larger cell or less symmetry than the relaxation allows."]}, "run_times": {"this_property": ["r²SCAN single point with independent-particle optics (20 atoms, 224 k-points, 112-point k-mesh for the optics, 283 bands, k·p interpolation between the k-points): 5.8 min on 4 vCPUs (Intel Xeon)."]}}